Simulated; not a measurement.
{"formula": "TiNbO4", "space_group": "C2/m", "property": "orbital make-up of the electronic states", "method": {"name": "r²SCAN+U (U = 1.4 eV on Ti), with Löwdin's projections of the states", "program": "our DFT code", "known_error": "In our tests on eleven compounds of Cr to Ni, VASP's U, which acts on other orbitals than our DFT code's, gave the d states 1 to 9 points more of the valence edge, in one made the lowest empty state another band's, and moved the d states' centre up by up to 0.4 eV and the anion's p down by up to 0.6 in the five where those were compared, while another choice of orbitals often changes a share by 10 to 60% of itself."}, "notes": ["Our DFT code projects the states on free atoms' orbitals, made orthogonal by Löwdin's method, and our own script averages over energy, so counts and shares are approximate.", "A shell's centre is the mean energy of the middle 80% of its filled states, over all its element's atoms, and its marks are the means around their 10% and 90% points. Its count includes its share of the bonds, so a formally empty shell has one too.", "What a shell has below the lowest energy that is counted, as in the 2s bands of N, O and F, is left out, so its count can be short.", "Energies are from the valence-band top, and states are counted down to −12 eV. A shell may have gaps between its marks, so its centre is a mean and needn't be a level. Weight in a distant band can pull a mark far out, and the centre too.", "The U lowers the filled states of the shell that it acts on and raises the empty ones, so these figures depend on its size.", "The shares of the highest filled and the lowest empty state are means over any states that are degenerate with them. Those within 0.3 eV can differ, since a flatter band nearby can outweigh that state.", "The rest of the states lies in shells that aren't named, such as most elements' outer s, or in no orbital, as between the atoms. Most metals' empty p shells aren't projected on, so their neighbours' counts and shares take in part of that weight.", "The remaining notes are on the crystal's structure and ground state.", "r²SCAN+U can choose the wrong magnetic order, or give one to a crystal that really has none.", "A U can give moments to a compound with one d electron that really has none, as it does the metal SrVO₃, and VO₂, whose ions really pair."], "caution": "The crystal's structure or ground state is in some doubt; see the notes after the results.", "values": {"filled_shells": {"Ti 3d": {"electrons_per_atom": 2.1, "centre_eV": -3.72, "lower_mark_eV": -7.0, "upper_mark_eV": -0.1}, "Nb 4d": {"electrons_per_atom": 2.5, "centre_eV": -6.39, "lower_mark_eV": -7.6, "upper_mark_eV": -4.1}, "O 2p": {"electrons_per_atom": 4.9, "centre_eV": -5.2, "lower_mark_eV": -7.2, "upper_mark_eV": -3.6}}, "shares_within_0.3_eV_of_the_valence_band_top_percent": {"Ti 3d": 77, "O 2p": 13, "Nb 4d": 9, "the rest": 2}, "shares_within_0.3_eV_of_the_conduction_band_bottom_percent": {"Nb 4d": 60, "Ti 3d": 27, "O 2p": 11, "the rest": 3}, "shares_of_the_highest_filled_state_percent": {"Ti 3d": 78, "O 2p": 13, "Nb 4d": 7, "the rest": 2}, "shares_of_the_lowest_empty_state_percent": {"Nb 4d": 73, "Ti 3d": 17, "O 2p": 9, "the rest": 1}}, "structure": {"cell": {"a": 12.516, "b": 3.92, "c": 6.696, "beta": 106.3}, "sites": [["Ti", "4i", 0.202, 0, 0.3055], ["Nb", "4i", 0.1031, 0, 0.7236], ["O", "4i", 0.0536, 0, 0.362], ["O", "4i", 0.1375, 0, 0.0056], ["O", "4i", 0.2524, 0, 0.6403], ["O", "4i", 0.3688, 0, 0.3023]], "relaxed_in": "r²SCAN+U (U = 1.4 eV on Ti)", "starting_structure": "a calculated one from the Alexandria database"}, "ground_state": {"method": "r²SCAN+U", "program": "our DFT code", "energy_above_hull_meV_per_atom": 0, "magnetic_order": "antiferromagnetic"}, "notes_on_the_results": {"notes": ["The remaining notes are on the crystal's structure and ground state.", "The electrons with a U may settle in several states, and this is the lowest that a search found in this cell."]}, "run_times": {"this_property": ["Our DFT code, r²SCAN+U single point with density of states (24 atoms, 100 k-points, 648-point k-mesh for the density of states, spin-polarised): 1.9 min on 16 vCPUs (AMD EPYC)."]}}